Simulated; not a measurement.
{"fragment": "Cu(CH3NC(CH2)NCH3)", "formula": "CuC4H8N2", "face": "θ-CuAl₂(101)", "about": "Part of a network of reactions for the thermal atomic layer deposition of CuAl2 on itself. The slab was cut from the crystal at rev-vdW-DF2's lattice (a = 6.044, c = 4.870 Å), and is 6.3 Å thick, with its lowest 42% of atoms held and Al and Cu outermost. In rev-vdW-DF2 its surface energy is 20% above that of the lowest face that was tried, (001), at chemical potentials midway between those of the film's equilibria with its two neighbouring solids. In rev-vdW-DF2's tests of this slab with Cl, CO and an adatom, a finer k-mesh than the energies' moved an energy of adsorption by up to 0.03 eV (2.5%), a wider cell (where the site was the same) by 0.01 eV (1.1%), and more held layers by 0.11 eV (10.4%), where the percentages are of those energies' mean size. By rev-vdW-DF2's static energies this ending would take up more Al even at the film's Al-poor limit, so a lone fragment here binds to a face that would probably be partly covered. The film is taken to be this form of the crystal, though it may grow in another, or be amorphous.", "method": "Plane-wave PAW DFT. rev-vdW-DF2 made the structures and vibrations, from starts that learned potentials proposed, and r²SCAN+rVV10, optB88-vdW and RPBE are single points on those structures. optB88-vdW is close kin to rev-vdW-DF2, so their agreement shows little, and RPBE has no dispersion, so it binds large fragments too weakly. A star marks what is adsorbed. Each fragment is alone in its cell on a clean face, where a film that grows is crowded and rough. Energies are electronic, with no zero-point energy unless they say so. The slab is Al48Cu24, with its lowest 30 atoms held, in a cell of 1.41 nm² by 22.5 Å, with a dipole correction. Its k-mesh is 2×2 shifted for structures and 3×3 shifted for energies, which are extrapolated from a Gaussian smearing of 0.2 eV. Each energy had a search for lower electronic states. rev-vdW-DF2's also tested for a magnet, and the other methods have spin only where it found one. Free molecules and solids were relaxed in rev-vdW-DF2 too, in cells and meshes of their own, and each method has one cutoff for them and the slab. Atoms count as bonded within 1.22 times the sum of their covalent radii plus 0.1 Å, and hollows of different stacking aren't told apart. Wavenumbers are with the slab held still, so by the reduced mass the stretch of a bond to one of its atoms is too low, by up to about half where that atom is much the lighter.", "search": "The learned potential PET-MAD relaxed 112 starts, which were made by docking it at random sites. It then tried 96 changes to the lowest. Another learned potential relaxed 144 more starts. DFT relaxed 5 of the proposed structures.", "known_errors": ["Against 9 binding energies of H, O and small molecules on Ru, Rh and Ir, derived from measurements, the mean absolute error was 0.33 eV (29% of the mean size) in rev-vdW-DF2, 0.49 (43%) in r²SCAN+rVV10, 0.33 (29%) in optB88-vdW and 0.29 (25%) in RPBE. In rev-vdW-DF2, all of them were too strong. RPBE's error is mostly that of NH₃ and two alkanes, which it binds too weakly or not at all. In rev-vdW-DF2, 7 differences between them of over 0.2 eV (0.61 on average) were 25% off, and 100% had the right sign. So rev-vdW-DF2 missed our pass mark (0.2 eV and 25%, with differences under 50% off and 85% right in sign). Trends between faces are barely tested. No measured case had a halogen, a precursor or a large ligand, or was on Mo or a compound.", "In all 26 whole reactions that were checked against tabulated enthalpies (of metal halides, carbonyls and RuO₄), all four methods put the way from the gaseous precursor to the film too far uphill, by a mean 1.6 to 1.9 eV a molecule (47% to 57% of the mean size). Their spread doesn't show this error, and how it's shared among the steps is unknown.", "A random 75 early fragments were searched again, about three times as hard and from another seed. In rev-vdW-DF2 that found a state over 0.1 eV lower (3% of a mean formation energy) in 6 of them, by at most 0.8 eV. The larger ones among them had had about 50 to 65 starts on PET-MAD, where later ones have 112."], "first_starts_that_became_something_else_on_PET-MAD": {"Cu* + CH3NC(CH2)NCH3*": 3}, "formation_energy_eV": {"reaction": "Cu(solid) + 4 CH4(g) + 2 NH3(g) → Cu(CH3NC(CH2)NCH3)* + 7 H2(g)", "rev-vdW-DF2": 3.65, "r²SCAN+rVV10": 4.16, "optB88-vdW": 3.48, "RPBE": 5.63, "range": "2.15 eV, 51% of their mean size (0.68 eV without RPBE)", "signs": "agree"}, "in_rev-vdW-DF2": {"bonded": "Cu to 5 Al and 1 Cu; N to 1 Al; N to 1 Al and 1 Cu", "bonds_to_the_slab_Å": {"Cu1–Al(s)": [2.44, 2.51, 2.54, 2.55, 2.61], "Cu1–Cu(s)": [2.65], "N6–Al(s)": [2.02], "N11–Al(s)": [1.93], "N11–Cu(s)": [2.13]}, "own_bonds_Å": {"C2–C5": 1.35, "Cu1–N6": 2.1, "C5–N6": 1.42, "N6–C7": 1.48, "C5–N11": 1.42, "N11–C12": 1.47}, "bader_charge_e": -2.28, "bader_charges_e": {"Cu1": -0.9, "C2": -0.07, "C5": 0.63, "N6": -1.29, "C7": 0.3, "N11": -1.34, "C12": 0.31}, "work_function_eV": {"clean": 4.6, "with_it": 4.28}, "d_band_centre_of_the_bonded_atoms_when_clean_eV": -3.3, "largest_move_of_a_slab_atom_Å": 0.54, "poses_and_their_eV_above_it_on_the_structures_mesh": [["Cu to 5 Al and 1 Cu; N to 1 Al; N to 1 Al and 1 Cu", 0.0], ["Cu to 5 Al and 1 Cu; C to 1 Al; N to 1 Al and 1 Cu; N to 1 Al", 0.13], ["Cu to 5 Al and 1 Cu; N to 1 Al; N to 1 Al and 1 Cu", 0.15], ["Cu to 5 Al and 1 Cu; C to 1 Cu; N to 1 Al (×2)", 0.24], ["Cu to 5 Al and 1 Cu; C to 1 Al; N to 1 Al; N to 1 Al and 1 Cu", 0.46]], "structure_Å": "Cu1 0.00 0.00 0.41; C2 -0.36 -2.74 3.57; H3 -1.13 -3.36 4.00; H4 0.43 -2.42 4.23; C5 -0.39 -2.40 2.26; N6 0.61 -1.59 1.63; C7 1.59 -1.07 2.61; H8 2.16 -1.89 3.07; H9 1.09 -0.49 3.39; H10 2.30 -0.41 2.09; N11 -1.41 -2.82 1.37; C12 -2.46 -3.63 2.01; H13 -2.97 -3.06 2.81; H14 -2.05 -4.56 2.43; H15 -3.21 -3.90 1.26; Al(s) 0.51 0.15 -1.96; Al(s) -1.63 1.68 -0.52; Al(s) 1.35 -2.16 -0.17; Cu(s) 2.53 0.16 -0.35; Al(s) 1.12 2.23 -0.01; Al(s) -1.97 -1.58 0.01; Cu(s) -0.59 -3.88 -0.28"}, "run_times": ["a search for a fragment's poses with the learned potential PET-MAD (87 atoms): 600 s on 16 vCPUs (AMD EPYC).", "relaxations with a learned potential, and not DFT (87 atoms): 22 s on one shared H100.", "rev-vdW-DF2 relaxation of a slab, 6 runs (72 to 87 atoms): 53 to 192 s each on 16 vCPUs (AMD EPYC, Intel Xeon).", "rev-vdW-DF2 single point on a slab, with a search for lower electronic states, 3 runs (72 to 87 atoms): 18 to 695 s each on 16 vCPUs (AMD EPYC, Intel Xeon).", "r²SCAN+rVV10 single point on a slab, with a search for lower electronic states, 2 runs (72 to 87 atoms): 127 to 152 s each on 16 vCPUs (AMD EPYC, Intel Xeon).", "optB88-vdW single point on a slab, with a search for lower electronic states, 2 runs (72 to 87 atoms): 28 to 98 s each on 16 vCPUs (AMD EPYC, Intel Xeon).", "RPBE single point on a slab, with a search for lower electronic states, 2 runs (72 to 87 atoms): 21 to 88 s each on 16 vCPUs (AMD EPYC, Intel Xeon).", "rev-vdW-DF2 force constants of an adsorbate by finite differences in the DFT code, 3 runs (87 atoms): 374 to 745 s each on 16 vCPUs (AMD EPYC, Intel Xeon)."]}